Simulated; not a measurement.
{"formula": "CaAlSiN3", "space_group": "Cc", "property": "relaxed structure and ground state", "method": {"name": "vdW-DF3-opt2", "program": "VASP 6.6.1", "in_general": "The crystal is relaxed with density functional theory in VASP, a plane-wave PAW code, using vdW-DF3-opt2, a nonlocal van der Waals functional, with spin. DFT starts from a learned potential's guess (PET-MAD or PET-OMat) where that lies near the starting structure, and from the starting structure too where the guess goes far. A few collinear magnetic orders are tried wherever a moment survives, and the relaxation keeps the starting symmetry unless such an order lowers it. All this is at 0 K, for perfectly ordered crystals, without zero-point energy, spin–orbit coupling or a Hubbard U. VASP gives the energies, forces and stresses, and our own optimiser moves the atoms and the cell, with the stress corrected for the finite cutoff.", "caveats": ["Al and Si are usually mixed on one site. Here they are ordered, in Cc."]}, "structure": {"cell": {"a": 9.872, "b": 5.661, "c": 5.046, "beta": 90.15}, "sites": [["Ca", "4a", 0, 0.1862, 0], ["Al", "4a", 0.1761, 0.3401, 0.4673], ["Si", "4a", 0.3283, 0.1576, 0.972], ["N", "4a", -0.005, 0.2489, 0.5094], ["N", "4a", 0.2146, 0.3594, 0.1028], ["N", "4a", 0.2937, 0.1167, 0.6286]], "relaxed_in": "vdW-DF3-opt2", "starting_structure": "a guess, made by putting its elements into the structure of NaSi2N3 from the Materials Project", "before_relaxation": {"space_group": "Cc", "cell": {"a": 9.791, "b": 5.683, "c": 5.047, "beta": 90}, "sites": [["Ca", "4a", 0, 0.1641, 0], ["Al", "4a", 0.1707, 0.3461, 0.4715], ["Si", "4a", 0.3293, 0.1539, 0.9715], ["N", "4a", 0, 0.2733, 0.5141], ["N", "4a", 0.2191, 0.3747, 0.124], ["N", "4a", 0.2809, 0.1253, 0.624]]}}, "values": {"volume_Å3_per_atom": 11.75, "density_g_per_cm3": 3.23, "formation_energy_eV_per_atom": -1.496, "band_gap_eV": 3.33, "least_direct_gap_eV": 3.36, "magnetic_order": "none"}, "notes_on_the_results": {"notes": ["Relaxed CaAlSiN₃: space group Cc, 12 atoms in the primitive cell, 11.75 Å³ per atom, 3.23 g/cm³", "Neighbours: Ca has 5 N at 2.39 to 2.60 Å [1 more N at 3.20 Å]. Al has 4 N (2 at 1.87, 1 at 1.88 and 1 at 1.90 Å) [AlN₄ tetrahedron, angles 105 to 114°]. Si has 4 N (1 at 1.73, 1 at 1.74 and 2 at 1.78 Å) [SiN₄ tetrahedron, angles 106 to 114°]. N1 has 1 Si at 1.74 Å, 1 Al at 1.87 Å (Si–N–Al 144°) and 3 Ca (1 at 2.46, 1 at 2.50 and 1 at 2.60 Å). N2 has 1 Si at 1.73 Å, 2 Al at 1.87 and 1.88 Å and 1 Ca at 2.39 Å. N3 has 2 Si at 1.78 Å, 1 Al at 1.90 Å and 1 Ca at 2.41 Å. The shortest Ca–Al distance is 3.05 Å, Ca–Si 3.06 Å, Si–Si 3.09 Å, Al–Si 3.10 Å, Al–Al 3.11 Å and Ca–Ca 3.29 Å.", "Formation energy: −1.496 eV per atom, from fcc Ca (space group Fm-3m), fcc Al (space group Fm-3m), Si (space group Fd-3m) and N₂ molecules.", "Magnetism: no moments survive from a start with parallel spins.", "Band gap (vdW-DF3-opt2): 3.33 eV, indirect, from a point near k = (0, 0, 0.17) to Γ. At their nearest, the two edges' k-points lie 0.21 Å⁻¹ apart. The least direct gap is 3.36 eV, at Γ. Here k is in the reciprocal axes of the conventional cell."]}, "run_times": {"this_calculation": ["The learned potential PET-MAD, first guess at the structure, which DFT may not use (12 atoms): 11 s on 4 vCPUs (AMD EPYC).", "VASP, vdW-DF3-opt2 single point, 2 runs (12 atoms): 54 s (36 k-points, spin-polarised, light settings) and 65 s (144 k-points) on 16 vCPUs (AMD EPYC).", "The learned potential PET-OMat, finite-difference Hessian to precondition DFT's relaxation (12 atoms): 17 s on 4 vCPUs (Intel Xeon).", "VASP, vdW-DF3-opt2 relaxation (12 atoms, 36 k-points, 3 steps): 66 s on 16 vCPUs (AMD EPYC).", "VASP, vdW-DF3-opt2 single point with band energies (12 atoms, 72 k-points, bands at 137 k-points): 88 s on 16 vCPUs (AMD EPYC).", "Together these used 75 vCPU-minutes."]}}